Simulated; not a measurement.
{"formula": "Ca2Zn3Al", "space_group": "Fmmm", "property": "Bader charges", "method": {"name": "r²SCAN, with Bader's analysis of the density", "program": "our DFT code", "known_error": "In our tests on over 100 crystals, our DFT code's and VASP's mean charges of an element differed by 0.01 e in the median, and by about 0.3 e at most, in perchlorates, where our DFT code's match a calculation with all the electrons."}, "notes": ["A Bader charge is not an oxidation state: in a salt it's usually smaller, and in an alloy it also counts how the atoms share the space.", "Our own script averages the atoms' charges, and gives any maximum of the density on a bond between two like atoms of a non-metal or metalloid to those atoms.", "Electrons between the atoms, as in an electride, count as an atom's unless the density has a maximum there."], "caution": "The crystal's structure or ground state is in some doubt; see the notes after the results.", "structure": {"cell": {"a": 7.424, "b": 9.017, "c": 15.6}, "sites": [["Ca", "8f", 0.25, 0.25, 0.25], ["Ca", "8g", 0.2451, 0, 0], ["Zn", "8i", 0, 0, 0.1663], ["Zn", "16m", 0, 0.2498, 0.4171], ["Al", "8i", 0, 0, 0.334]], "relaxed_in": "r²SCAN", "starting_structure": "a calculated one from the Alexandria database"}, "values": {"mean_charges_e": {"Ca": 1.36, "Zn": -0.85, "Al": -0.18}, "mean_basin_volumes_Å3": {"Ca": 14.5, "Zn": 25.8, "Al": 24.3}}, "ground_state": {"method": "r²SCAN", "program": "our DFT code", "energy_above_hull_meV_per_atom": 42, "magnetic_order": "none"}, "notes_on_the_results": {"notes": ["The remaining notes are on the crystal's structure and ground state.", "Another structure of this formula, one built by analogy with a form of Ca₂Ag₃Al, in space group P6_3/mmc, lies 42 meV per atom below the crystal."]}, "run_times": {"this_property": ["Our DFT code, r²SCAN single point with Bader charges (12 atoms, 400 k-points): 10 s on 16 vCPUs (Intel Xeon)."]}}